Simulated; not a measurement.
{"formula": "Cs4PbCl6", "space_group": "R-3c", "property": "Seebeck coefficient against doping and temperature", "of": {"carriers": "holes"}, "method": {"name": "Boltzmann equation at a constant relaxation time, on r²SCAN's bands with spin–orbit coupling and without rVV10", "program": "The DFT code and BoltzTraP2 26.3.1", "known_error": "In our only tests with gaps over 1 eV in r²SCAN, on three oxides and TiCoSb, whose gaps reach 2.2 eV, it fell short of all 14 measured coefficients, typically by a third. Our checks add no k-points between the lines that a note describes, so a value can occasionally be off by several times what they show, above all where many bands cross near an edge, as in a supercell."}, "notes": ["Each mass is that of one parabolic band with as many holes and the same conductivity or Seebeck coefficient.", "The values without an axis are for grains of all orientations side by side.", "While one sign of carrier conducts, the coefficient depends on how the relaxation time changes with energy, and not on its length. The second set of values has scattering in proportion to the density of states, which in doped crystals missed measurements by more, nearly always falling short, and sometimes had the wrong sign.", "The highest power factor is sought among the dopings of 10¹⁷ to 10²¹ per cm³ that give the coefficient the carriers' own sign, and leave the Fermi level within 0.5 eV of the gap.", "Doping only moves the Fermi level in the static crystal's bands, which is crude at 10²¹ per cm³. Phonon drag and polarons are left out, and whether the crystal can be so doped or so heated isn't calculated.", "The remaining notes are on the crystal's structure and ground state.", "Without spin–orbit coupling, the gap in r²SCAN+rVV10 of a halide of Tl or Pb is typically about 10% too narrow.", "With spin–orbit coupling a gap in r²SCAN+rVV10 is usually too narrow, so it needn't be nearer the real one than the gap without."], "caution": "Some of these results are doubtful; see the notes after them.", "values": {"net_doping_per_cm3": [1e+18, 1e+19, 1e+20, 1e+21], "seebeck_coefficient_microvolt_per_K": {"300 K": [748, 549, 350, 145], "600 K": [762, 563, 364, 154], "900 K": [760, 562, 362, 150]}, "seebeck_coefficient_with_scattering_by_density_of_states_microvolt_per_K": {"300 K": [800, 602, 404, 214], "600 K": [824, 626, 426, 218], "900 K": [810, 612, 412, 201]}, "seebeck_coefficient_by_axis_microvolt_per_K": {"a": {"300 K": [743, 544, 345, 140], "600 K": [758, 560, 360, 151], "900 K": [758, 560, 360, 148]}, "c": {"300 K": [766, 567, 368, 163], "600 K": [772, 573, 374, 163], "900 K": [767, 568, 368, 156]}}, "conductivity_over_relaxation_time_1e18_per_ohm_m_s": {"300 K": [0.0028, 0.028, 0.28, 2.5], "600 K": [0.0021, 0.021, 0.21, 1.9], "900 K": [0.0017, 0.017, 0.17, 1.5]}, "conductivity_over_relaxation_time_by_axis_1e18_per_ohm_m_s": {"a": {"300 K": [0.0033, 0.033, 0.33, 2.9], "600 K": [0.0024, 0.024, 0.24, 2.2], "900 K": [0.002, 0.02, 0.19, 1.7]}, "c": {"300 K": [0.0017, 0.017, 0.17, 1.6], "600 K": [0.0014, 0.014, 0.14, 1.4], "900 K": [0.0012, 0.012, 0.12, 1.1]}}, "fermi_level_below_the_valence_band_top_eV": {"300 K": [-0.18, -0.12, -0.06, 0.01], "600 K": [-0.39, -0.27, -0.15, -0.02], "900 K": [-0.61, -0.43, -0.25, -0.05]}, "conductivity_mass_in_electron_masses": {"300 K": [10, 10, 10, 11], "600 K": [13, 13, 14, 15], "900 K": [16, 17, 17, 18]}, "seebeck_mass_in_electron_masses": {"300 K": [7.2, 7.1, 7.0, 5.8], "600 K": [4.0, 4.0, 3.9, 3.2], "900 K": [2.6, 2.6, 2.6, 2.0]}, "highest_power_factor_over_relaxation_time_1e10_W_per_m_K2_s": {"300 K": 5.8, "600 K": 4.9, "900 K": 3.9}, "doping_at_that_power_factor_per_cm3": {"300 K": 6e+20, "600 K": 6e+20, "900 K": 6e+20}, "seebeck_coefficient_at_that_power_factor_microvolt_per_K": {"300 K": 194, "600 K": 202, "900 K": 203}, "gap_of_these_bands_eV": 3.9}, "structure": {"cell": {"a": 13.037, "c": 16.576}, "sites": [["Cs", "6a", 0, 0, 0.25], ["Cs", "18e", 0.3738, 0, 0.25], ["Pb", "6b", 0, 0, 0], ["Cl", "36f", 0.0278, 0.1928, 0.3986]], "relaxed_in": "r²SCAN+rVV10", "starting_structure": "a calculated one from the Materials Project"}, "ground_state": {"method": "r²SCAN+rVV10", "program": "dft", "energy_above_hull_meV_per_atom": 0, "magnetic_order": "none"}, "notes_on_the_results": {"notes": ["The holes are so heavy that they may hop rather than move in bands, which the calculation assumes.", "The bands have a gap of 3.90 eV, against a gap of 4.61 eV without spin–orbit coupling.", "Within 0.3 eV of their top, the valence bands have maxima at the zone-boundary point k = (0, 0, 1.5) (one valley, shared by 2 bands). Here k is in the reciprocal axes of the conventional cell. Valleys with a barrier of under 15 meV between them count as one. Where two bands cross, the interpolation can make the crossing look like a valley.", "The sums count the calculated bands' states within 1.2 eV of the band edges, with BoltzTraP2's limit on the Fermi function's argument (fd._FD_XMAX) set to 60. For the second set, our script finds the mean squared velocity at each energy in bins of 0.005 meV, on up to eight randomly shifted k-meshes.", "BoltzTraP2 interpolated the bands from 138 k-points that symmetry leaves distinct, and misses further points near the edges by about 1 meV. The crystal's lattice planes lie up to 9.3 Å apart, so each k-point near a band edge was put on a line of 12 across the zone, at right angles to those planes. As a check, the sums were repeated with lines of half as many, with other random shifts. That changes the given tables of Seebeck coefficients and conductivities by 3% or less, with a coefficient's size taken as at least 86 μV/K and at most 500."]}, "run_times": {"this_property": ["r²SCAN single point, 2 runs (22 atoms): 23 s (3×3×3 k-mesh) and 35 s (54 k-points) on 4 vCPUs (AMD EPYC).", "r²SCAN single point with band energies, 2 runs (22 atoms, 3×3×3 k-mesh): 12 s (bands at 12 k-points) and 19 s (bands at 24 k-points) on 16 vCPUs (AMD EPYC).", "r²SCAN+SOC single point with band energies, 2 runs (22 atoms, 3×3×3 k-mesh): 36 s (bands at 47 k-points) and 43 s (bands at 12 k-points) on 16 vCPUs.", "r²SCAN+SOC single point with band energies (22 atoms, 3×3×3 k-mesh, bands at 113 k-points): 3.8 min on 16 vCPUs (Intel Xeon).", "BoltzTraP2, band interpolation and Boltzmann transport, 2 runs (22 atoms, 15 bands): 13 s (50 irreducible k-points) and 14 s (138 irreducible k-points) on 4 vCPUs (AMD EPYC).", "BoltzTraP2, band interpolation and search for valleys (22 atoms, 15 bands, 31 irreducible k-points): 2 s on 4 vCPUs (AMD EPYC).", "Together these used 96 vCPU-minutes."]}}